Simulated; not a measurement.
{"formula": "MnPd4Sn", "space_group": "C2/m", "property": "magnetocrystalline anisotropy and orbital moments", "method": {"name": "r²SCAN with spin–orbit coupling, in the projected form, by second variation, summed by tetrahedra", "program": "dft", "known_error": "On 20 ferromagnetic metals in our tests, given their measured structures and orders, it had the measured easy direction for 16 and the anisotropy constant within a factor of two for 10, but another order can reverse its sign. r²SCAN has no unique form for spins that can tilt. On 60 random magnets with small cells, in the DFT code but with smearing, older PAW data and coarser k-meshes, the spin–orbit part in its multicollinear form, which we trust less, differed from the projected form's by a median of 21%, and had the other sign for 6. In the projected form, second variation came within 10% of self-consistent runs for 56 of the 58 of those that had both."}, "notes": ["The anisotropy is for 0 K, and includes the dipolar energy. We haven't tested the orbital moments against measurements.", "An element's sites are numbered as they come in the structure.", "The remaining notes are on the crystal's structure and ground state.", "r²SCAN can give a metal moments that are too large, or that the real one lacks, and can choose the wrong order."], "structure": {"cell": {"a": 8.998, "b": 3.794, "c": 5.812, "beta": 108.23}, "sites": [["Mn", "2a", 0, 0, 0], ["Pd", "4i", 0.3346, 0, 0.1631], ["Pd", "4i", 0.3398, 0, 0.6739], ["Sn", "2c", 0, 0, 0.5]], "relaxed_in": "r²SCAN", "starting_structure": "a calculated one from the Alexandria database"}, "values": {"anisotropy_constant_MJ_per_m3": 0.086, "anisotropy_energy_meV_per_magnetic_atom": 0.051, "easy_axis": "[1 0 0.91]", "hard_axis": "[−0.22 0 1]", "direction_is_clear_of_the_k_point_error": true, "orbital_moments_μB": {"spins along [1 0 0.91]": {"Mn": 0.015, "Pd1": 0.001, "Pd2": 0.012}, "spins along b": {"Mn": 0.016, "Pd1": 0.004, "Pd2": 0.014}}}, "ground_state": {"method": "r²SCAN", "program": "dft", "energy_above_hull_meV_per_atom": 57, "magnetic_order": "antiferromagnetic"}, "notes_on_the_results": {"notes": ["In the calculated order, spins are parallel out to 3.79 Å, and opposed in all of the Mn–Mn pairs at 4.88 Å and in none at 5.81 Å. The real crystal's pattern can be another.", "Spin–orbit coupling is added to the collinear state by second variation. In r²SCAN the spin moments within atomic spheres are Mn ±4.15, Pd1 ±0.04, Pd2 ±0.12 μB.", "The easiest direction is [1 0 0.91]. Spins along b cost 0.051 meV per magnetic atom more, and along [−0.22 0 1], the hardest, 0.170. The barrier between the first two is K = 0.086 MJ/m³, to within about 0.031 from the k-points and how they are summed.", "In meV per magnetic atom, the energy along b less that along [1 0 0.91] is made of +0.131 from spin–orbit coupling in second variation with smearing, +0.006 from removing the smearing and −0.086 from the dipolar fields between the atoms (without a sample's shape). Half the change in each element's spin–orbit energy is Mn +0.045, Pd +0.107, Sn −0.027. That splits what two elements cause together equally between them, and would add up to the first part if second order were exact.", "Orbital moments are means over a site's atoms, projected on orthogonalised (Löwdin) atomic orbitals, in second variation, and positive where parallel to the atom's spin.", "The dipolar part is summed over the spin density of the run without spin–orbit coupling. It leaves out each atom's field on itself, taking an atom to be all the points that lie nearest to it.", "In its projected form, r²SCAN sees the spin density only along the direction that is being tested, so a tilt of the spins away from that direction has no exchange field.", "The finest k-mesh has 2,016 points. The directions' energies are summed on it by tetrahedra, which have no smearing but converge more slowly with the k-mesh. The density, the spin and orbital moments and the elements' shares have a Gaussian smearing of 0.1 eV. The PAW data and the cutoff, of 528 eV, are the defaults of the DFT code."]}, "run_times": {"this_property": ["r²SCAN single point (12 atoms, 252 k-points, spin-polarised): 73 s on 8 vCPUs (Intel Xeon).", "NumPy and SciPy, dipolar sum over the spin density: 11 s on 8 vCPUs (Intel Xeon).", "r²SCAN single point with force-theorem magnetic anisotropy, continued from the converged state (12 atoms, 252 k-points, 2,016-point k-mesh for the non-self-consistent bands, spin-polarised): 15 min on 8 vCPUs (Intel Xeon).", "Together these used 2.2 vCPU-hours."]}}